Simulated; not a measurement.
{"formula": "CaLaNpO6", "space_group": "P-31c", "property": "effective masses", "method": {"name": "r²SCAN without spin–orbit coupling or phonons, as the bare bands' conductivity masses, averaged over each edge's carriers at 300 K", "program": "The DFT code and BoltzTraP2 26.3.1"}, "notes": ["A carrier's mass is the harmonic mean over directions.", "The distance to the next band is the least at one k-point, among the states within 0.1 eV of the edge.", "Values are capped at 50 mₑ. A heavier mass is only rough, and the interpolation's noise can make it far too light.", "In reality an actinide's 5f bands are much changed by spin–orbit coupling and by correlation, which are left out, so the figures for any edge that is made of them are only a rough guide.", "The remaining notes are on the crystal's structure and ground state.", "Where empty 5f levels set the gap, that in r²SCAN can be far narrower than a hybrid functional's, and we haven't tested it against measurement.", "With spin–orbit coupling a gap in r²SCAN is usually too narrow, so it needn't be nearer the real one than the gap without."], "caution": "Some of these results are doubtful; see the notes after them.", "values": {"electron_mass_mₑ": "over 50", "electron_masses_by_direction_mₑ": {"in the ab plane": "over 50", "along c": "over 50"}, "electron_density_of_states_mass_mₑ": "over 50", "conduction_bottom_at": "A", "distance_to_the_next_conduction_band_eV": 0.0, "hole_mass_mₑ": 3.2, "hole_masses_by_direction_mₑ": {"in the ab plane": 7.8, "along c": 1.5}, "hole_density_of_states_mass_mₑ": 3.7, "effective_density_of_valence_states_at_300_K_per_cm3": 1.8e+20, "valence_top_at": "Γ", "distance_to_the_next_valence_band_eV": 0.17}, "structure": {"cell": {"a": 5.78, "c": 9.768}, "sites": [["Ca", "2c", "1/3", "2/3", 0.25], ["La", "2b", 0, 0, 0], ["Np", "2d", "2/3", "1/3", 0.25], ["O", "12i", 0.0403, 0.3744, 0.638]], "relaxed_in": "r²SCAN", "starting_structure": "a calculated one from the Alexandria database"}, "ground_state": {"method": "r²SCAN", "program": "dft", "energy_above_hull_meV_per_atom": 74, "magnetic_order": "none"}, "notes_on_the_results": {"notes": ["The conduction band comes within 0.02 eV of its bottom at Γ too.", "Electrons, whose edge lies at A: 6100 mₑ in the ab plane and 2700 along c, with a harmonic mean of 4300. Their band comes within 0.02 eV of that edge at Γ, where the gap counts as direct. Their density-of-states mass, with all bands and valleys, is 63 mₑ. Two bands meet at the edge, to within 5 meV.", "The gap of these bands, 1.34 eV, is well under HSE06's with spin–orbit coupling, 2.68, so their edges may be other states than the real ones, or have other shapes."], "on_the_method": {"known_error": "We have no test on bands as narrow as its electrons' and holes', whose masses depend strongly on the functional, and whose real carriers often hop as small polarons."}}, "run_times": {"this_property": ["r²SCAN single point with band energies, 2 runs (18 atoms, 48 k-points): 8 s (bands at 1 k-point) and 22 s (bands at 32 k-points) on 4 vCPUs.", "r²SCAN single point with band energies, 4 runs (18 atoms, 48 k-points): from 9 s (bands at 46 k-points) to 25 s (bands at 320 k-points) on 16 vCPUs (Intel Xeon), summing to 77 s.", "BoltzTraP2, band interpolation and Boltzmann transport (18 atoms, 8 bands, 232 irreducible k-points): 5 s on 4 vCPUs (AMD EPYC).", "Together these used 23 vCPU-minutes."]}}